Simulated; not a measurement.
{"formula": "SiSe2", "space_group": "Ibam", "property": "phonon-limited carrier mobility", "of": {"carriers": "electrons"}, "method": {"name": "An attempt at the iterated Boltzmann equation with all phonons and electron–phonon matrix elements in PBEsol at the structure given, dipoles and quadrupoles included, on bands that our own script fitted to HSE06's, without spin–orbit coupling", "program": "ABINIT 10.8.3, and our DFT code for HSE06's bands", "known_error": "In our tests it found imaginary phonons in several crystals that exist at 300 K, among them halides of silver and thallium, and cubic perovskites."}, "notes": ["The remaining notes are on the crystal's structure and ground state.", "A real form can lie above another if it is made at high pressure or temperature. DFT can also misrank two forms, as r²SCAN puts rutile above anatase, and hcp Co above bcc.", "The gap in r²SCAN+rVV10 is typically 20 to 30% too narrow, by our tests."], "caution": "The crystal's structure or ground state is in some doubt; see the notes after the results.", "structure": {"cell": {"a": 5.998, "b": 9.571, "c": 5.849}, "sites": [["Si", "4a", 0, 0, 0.25], ["Se", "8j", 0.2146, 0.1244, 0]], "relaxed_in": "r²SCAN+rVV10", "starting_structure": "a measured one from the Crystallography Open Database"}, "values": {"drift_mobility_300K_cm2_per_V_s": null}, "ground_state": {"method": "r²SCAN+rVV10", "program": "our DFT code", "energy_above_hull_meV_per_atom": 15, "magnetic_order": "none"}, "notes_on_the_results": {"notes": ["No value is given, since the crystal has imaginary phonons in PBEsol at this structure, which wasn't relaxed in PBEsol. The crystal may distort, or be held by its atoms' own motion, or PBEsol may be wrong at this structure.", "The run's numbers follow all the same, and may be far off. Its mobility at 300 K came out at 67 cm²/(V s) as a mean over directions, with 82 along a, 87 along b and 30 along c. The imaginary phonons, which reach about 1.9i meV, are left out of the scattering. Real phonons near zero energy scatter too strongly, since nothing here stiffens them as the atoms' own motion would at 300 K.", "The electrons lie in one valley at the zone-boundary point k = (0, 1, 0) in the cell's reciprocal vectors.", "Averaged over the electrons at 300 K, their conductivity mass is 0.68 mₑ as a mean over directions and their density-of-states mass 0.74 mₑ. The mobility and that conductivity mass imply that they lose their momentum every 26 fs.", "With PBEsol's gap widened by 1.00 eV to HSE06's, the electronic permittivity is 4.7 as a mean over directions. The highest phonon has 64 meV.", "With a third as many wavevectors for the carriers, the mobility is 3% lower.", "The remaining notes are on the crystal's structure and ground state.", "The crystal lies 15 meV per atom above another structure of this formula, one built by analogy with a form of SiS₂, in space group P2_1/c, whose strongest bonds, judged by their lengths, form layers."]}, "run_times": {"this_property": ["ABINIT, PBEsol search for band valleys with its ground state (6 atoms): 88 s on 32 vCPUs (AMD EPYC).", "ABINIT, PBEsol DFPT electron–phonon coupling with its ground state and iterative Boltzmann mobilities, completed despite an imaginary phonon (6 atoms, 3×3×3 q-mesh, k-meshes up to 34×34×34 near the band edge): 10 min on 60 vCPUs (Intel Xeon)."]}}